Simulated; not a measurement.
{"formula": "PdTe2", "space_group": "Pnnm", "property": "orbital make-up of the electronic states", "method": {"name": "r²SCAN+rVV10, with Löwdin's projections of the states", "program": "our DFT code", "known_error": "In our tests on 61 crystals, our DFT code and VASP agreed within 0.05 eV on a centre and 1 point on a share nine times in ten, but another choice of orbitals often changes a share by 10 to 60% of itself, and typically moves a centre by 0.1 eV, or by 0.3 for an early metal's d and 0.7 for a metal's p."}, "notes": ["Our DFT code projects the states on free atoms' orbitals, made orthogonal by Löwdin's method, and our own script averages over energy, so counts and shares are approximate.", "A shell's centre is the mean energy of the middle 80% of its filled states, over all its element's atoms, and its marks are the means around their 10% and 90% points. Its count includes its share of the bonds, so a formally empty shell has one too.", "Energies are from the Fermi level, and states are counted down to −12 eV, or −17 for Te 5s and Te 5p. A shell may have gaps between its marks, so its centre is a mean and needn't be a level. Weight in a distant band can pull a mark far out, and the centre too.", "Densities of states are of both spins, and are converged to about 5%, except beside narrow peaks and in dips. Those at the Fermi level are averaged over about 0.1 eV, so beside a steep edge they take in its tail.", "The rest of the states lies in shells that aren't named, such as most elements' outer s, or in no orbital, as between the atoms. Most metals' empty p shells aren't projected on, so their neighbours' counts and shares take in part of that weight.", "These states are calculated without spin–orbit coupling, which would split Te 5p."], "values": {"filled_shells": {"Pd 4d": {"electrons_per_atom": 9.2, "centre_eV": -3.64, "lower_mark_eV": -5.3, "upper_mark_eV": -1.9}, "Te 5s": {"electrons_per_atom": 1.9, "centre_eV": -12.03, "lower_mark_eV": -13.4, "upper_mark_eV": -6.7}, "Te 5p": {"electrons_per_atom": 4.1, "centre_eV": -3.92, "lower_mark_eV": -6.2, "upper_mark_eV": -1.0}}, "states_at_the_fermi_level_per_eV_per_atom": 0.48, "mean_states_per_eV_per_atom_in_ranges_from_the_fermi_level": {"−1.5 to 0 eV": 0.46, "−0.3 to 0 eV": 0.47, "0 to 0.3 eV": 0.61, "0 to 1.5 eV": 0.68}, "shares_at_the_fermi_level_percent": {"Te 5p": 64, "Pd 4d": 27, "Te 5s": 4, "the rest": 4}, "states_at_the_fermi_level_per_eV_per_atom_of_its_element": {"Pd 4d": 0.39, "Te 5s": 0.03, "Te 5p": 0.46}}, "structure": {"cell": {"a": 5.493, "b": 6.752, "c": 4.123}, "sites": [["Pd", "2a", 0, 0, 0], ["Te", "4g", 0.2103, 0.3727, 0]], "relaxed_in": "r²SCAN+rVV10", "starting_structure": "a calculated one from the Alexandria database"}, "ground_state": {"method": "r²SCAN+rVV10", "program": "our DFT code", "energy_above_hull_meV_per_atom": 62, "magnetic_order": "none"}, "notes_on_the_results": {"notes": ["Within 1.5 eV of the Fermi level the density of states, per eV and atom and averaged over about 0.1 eV, is highest (0.91) at the upper end of that range. Within 1.5 eV of the Fermi level it is lowest (0.28) at −1.45 eV.", "The remaining notes are on the crystal's structure and ground state.", "The crystal lies 62 meV per atom above another structure of this formula, a measured one (COD 2004955) in space group P-3m1."]}, "run_times": {"this_property": ["Our DFT code, r²SCAN+rVV10 single point with density of states (6 atoms, 378 k-points, 1,920-point k-mesh for the density of states): 18 s on 16 vCPUs (AMD EPYC)."]}}